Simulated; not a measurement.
{"formula": "EuZn2Ge2", "space_group": "P4/nmm", "property": "dilute substitutional solute", "of": {"solute": "Se"}, "method": {"name": "r²SCAN supercell, relaxed in a fixed cell and corrected for its strain", "program": "dft", "known_error": "In pure non-magnetic metals, plain r²SCAN missed 22 measured heats of solution by 0.13 eV on average and up to 0.5, 32 changes of volume by 0.6 Å³ and up to 3.8, with transition metals' the worst, and 18 bindings with a vacancy by 0.07 eV and up to 0.2, and all three heats at saturation were 0.3 to 0.7 eV too high; no compound was checked; no magnet was checked in this functional."}, "notes": ["One atom of Se took the place of one of Ge or Zn or Eu in an antiferromagnetic supercell of 100 atoms that repeats every 9.6 Å, and the atoms were relaxed in the fixed cell. Each of five unlike sites was calculated.", "An element's sites are numbered in the order in which the structure lists them.", "The remaining notes are on the crystal's structure and ground state.", "r²SCAN puts Eu's filled 4f levels too high, which narrows the gap of a compound of divalent Eu or closes it, and its volume can be 5% too small.", "r²SCAN can choose the wrong magnetic order in a metal."], "caution": "The crystal's structure or ground state is in some doubt; see the notes after the results.", "values": {"replaces": "Ge", "site": ["Ge", "2c", 0.25, 0.25, 0.8649], "heat_of_solution_from_its_element_eV": -0.64, "chemical_potential_of_the_replaced_atom_for_that_heat_from_its_element_eV": -0.06, "heat_of_solution_at_saturation_eV": 1.98, "change_of_volume_Å3_per_solute_atom": 10.9}, "structure": {"origin_choice": 2, "cell": {"a": 4.313, "c": 10.484}, "sites": [["Eu", "2c", 0.25, 0.25, 0.2502], ["Zn", "2a", 0.75, 0.25, 0], ["Zn", "2c", 0.25, 0.25, 0.6328], ["Ge", "2b", 0.75, 0.25, 0.5], ["Ge", "2c", 0.25, 0.25, 0.8649]], "relaxed_in": "r²SCAN", "starting_structure": "a calculated one from the Materials Project"}, "ground_state": {"method": "r²SCAN", "program": "dft", "energy_above_hull_meV_per_atom": 0, "magnetic_order": "antiferromagnetic", "kind_of_order_is_decided_in_this_method": false}, "notes_on_the_results": {"notes": ["Its heat of solution on Ge2 is −0.64 eV, counted from trigonal Se (space group P3_121), so dissolving it gives off heat. That is for the growth of the host that favours the solute most, with a chemical potential, counted from the element at 0 K, of −0.06 eV for Ge, in equilibrium with solid Eu₃Zn₄Ge₄ (structure by analogy) and solid Eu₃Zn₈Ge₄ (structure by analogy). The heat would be −0.42 eV on Ge1, 0.67 eV on Zn2, 1.17 eV on Zn1 and 1.50 eV on Eu, in the growth that favours each. So those differences needn't be site preferences. The Se prefers the site of Ge2 to that of Zn2 by 1.38 eV where the host is grown poorest in Ge, the site of Ge2 to that of Zn2 by 1.25 eV where it is poorest in Zn, and the site of Ge2 to that of Zn2 by 1.36 eV where it is poorest in Eu. At saturation the heat on Ge2 is 1.98 eV, with chemical potentials, counted from the elements at 0 K, of −2.56 eV for Se and 0.00 eV for Ge, in equilibrium with elemental Ge, solid EuSe from the Materials Project and solid Eu₄Zn₅₁ from the Materials Project. The higher the heat at saturation, the less dissolves.", "With the Se on Ge2, relaxing moves the nearest atoms: 5 Zn by 0.20 Å outwards. The Se ends 0.15 Å off the site, and as nearest neighbours has 5 Zn at 2.48 to 2.87 Å. By the cell's stress and the host's bulk modulus, each atom of Se would swell the crystal by 10.9 Å³, or 56% of a mean atom's volume. The Se itself has next to no moment. The cell has a net moment of 0.27 μB.", "On Ge1 the Se would change the volume by +8.0 Å³, and has 4 Zn at 2.64 Å and 4 Ge at 3.16 Å. On Zn2 it would change the volume by +16.0 Å³, ends 0.92 Å off the site, and has 1 Ge at 2.33 Å. On Zn1 it would change the volume by +16.6 Å³, ends 0.75 Å off the site, and has 3 Ge at 2.62 to 2.68 Å, 2 Zn at 2.81 Å and 1 Eu at 2.89 Å. On Eu it would change the volume by +17.1 Å³, ends 1.57 Å off the site, and has 1 Ge at 2.39 Å and 2 Zn at 2.50 Å.", "No site between the atoms was calculated. Each cell was relaxed again after the Se had been pushed 0.3 Å off its place, so that no symmetry could hold it. That gained no more than 0.02 eV. A lower form may still have been missed. Zero-point motion and the entropy of vibrations are left out.", "The remaining notes are on the crystal's structure and ground state.", "The magnetic order is undecided, since the lowest states are too close to rank with confidence."]}, "run_times": {"this_property": ["Choice of a supercell: 1 s on 16 vCPUs (Intel Xeon).", "r²SCAN single point, 3 runs (20 atoms, 450 k-points, spin-polarised): 85 s to 4.4 min each on 16 vCPUs, summing to 8.3 min.", "r²SCAN single point, 6 runs (100 atoms, 90 k-points, spin-polarised): 11 to 37 min each on 32 vCPUs, summing to 2.5 h.", "r²SCAN relaxation in a fixed cell, 15 runs (100 atoms, 9 k-points, spin-polarised): from 4.0 min (4 steps) to 32 min (18 steps) on 16 vCPUs, summing to 2.8 h.", "Together these used 126 vCPU-hours.", "Its runs, timed or not, include those on the perfect crystal, but not any shared ones behind its elements' energies and its competing phases."]}}